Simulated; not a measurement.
{"formula": "CsKMgF4", "space_group": "I4mm", "property": "electric field gradients and quadrupole couplings", "method": {"name": "r²SCAN", "program": "dft", "known_error": "In our tests on 74 crystals, 83 quadrupole couplings of various elements lay typically 10% from the measured ones, and within 25% four times in five, though small ones can be far off."}, "notes": ["The gradients are for atoms at rest. Vzz is the tensor's principal value of largest size. A coupling is the size of eQVzz/h, for the isotope's tabulated quadrupole moment Q (Stone, IAEA, INDC(NDS)-0833, 2021). A site's number counts its element's sites in the structure's order.", "The remaining notes are on the crystal's structure and ground state.", "The gap of a halide in r²SCAN is typically 25 to 35% too narrow, by our tests."], "structure": {"cell": {"a": 4.067, "c": 14.489}, "sites": [["Cs", "2a", 0, 0, 0], ["K", "2a", 0, 0, 0.2872], ["Mg", "2a", 0, 0, 0.6603], ["F", "2a", 0, 0, 0.5239], ["F", "2a", 0, 0, 0.7972], ["F", "4b", 0, 0.5, 0.1632]], "relaxed_in": "r²SCAN", "starting_structure": "a calculated one from the Alexandria database"}, "values": {"sites": {"Cs": {"Vzz_1e21_V_per_m2": 1.72, "asymmetry": 0.0, "isotope": "133Cs", "quadrupole_coupling_size_MHz": 0.142, "highest_NQR_line_MHz": 0.031}, "K": {"Vzz_1e21_V_per_m2": 1.44, "asymmetry": 0.0, "isotope": "39K", "quadrupole_coupling_size_MHz": 2.09, "highest_NQR_line_MHz": 1.05}, "Mg": {"Vzz_1e21_V_per_m2": -1.08, "asymmetry": 0.0, "Vzz_axis": "along c (towards a neighbouring F)", "isotope": "25Mg", "quadrupole_coupling_size_MHz": 5.19, "highest_NQR_line_MHz": 1.56}, "F1": {"Vzz_1e21_V_per_m2": 3.71, "asymmetry": 0.0}, "F2": {"Vzz_1e21_V_per_m2": 1.37, "asymmetry": 0.0}, "F3": {"Vzz_1e21_V_per_m2": 4.61, "asymmetry": 0.1}}}, "ground_state": {"method": "r²SCAN", "program": "dft", "energy_above_hull_meV_per_atom": 24, "magnetic_order": "none"}, "run_times": {"this_property": ["r²SCAN single point with electric field gradients (7 atoms, 400 k-points): 11 s on 4 vCPUs (Intel Xeon)."]}}